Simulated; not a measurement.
{"formula": "La4N2SeS2", "space_group": "C2/m", "property": "dielectric response", "method": {"name": "r²SCAN perturbation theory for the field, and r²SCAN+rVV10 finite displacements for the vibrations, at 0 K", "program": "dft", "known_error": "In our tests against measurements, in r²SCAN, electronic permittivities of main-group and closed-shell compounds were typically 4% too high (65 crystals), and static ones under 20 were 4% off (85, mostly measured at room temperature)."}, "notes": ["In our tests on crystals that have gaps under 1.5 eV and no Pb or Bi, the electronic permittivity was up to 40% off.", "The indices and the reflectance, at normal incidence, hold well below the gap and above the vibrations, and the polarisability is by Clausius and Mossotti's relation. A single permittivity is a mean over directions, and the single index and the reflectance follow from the mean electronic permittivity. The principal indices are listed lowest first, and the birefringence is their spread.", "Tensors have x along a and y in the plane of a and b, and a Born tensor is that of the atom at its site's listed position, with a row for each direction of the field. An element's sites are numbered in the structure's order.", "The listed frequencies are harmonic, at Γ and transverse, with each degenerate set given once. Stability away from Γ wasn't calculated.", "The remaining notes are on the crystal's structure and ground state.", "The gap in r²SCAN+rVV10 is typically 20 to 30% too narrow, by our tests."], "caution": "Some of these results are doubtful; see the notes after them.", "values": {"static_permittivity": 19.6, "electronic_permittivity": 6.4, "ionic_permittivity": 13.2, "refractive_index": 2.53, "principal_refractive_indices": [2.444, 2.546, 2.594], "birefringence": 0.15, "reflectance_below_the_gap": 0.188, "electronic_polarisability_Å3_per_formula_unit": 34.3, "static_permittivity_tensor": [[18.6, 0, 0.2], [0, 20.6, 0], [0.2, 0, 19.5]], "electronic_permittivity_tensor": [[6.67, 0, 0.21], [0, 6.48, 0], [0.21, 0, 6.04]], "born_charges_e": [{"site": "La1", "mean": 3.87, "tensor": [[3.83, 0, 0.66], [0, 4.41, 0], [0.6, 0, 3.37]]}, {"site": "La2", "mean": 3.93, "tensor": [[4.74, 0, -0.16], [0, 3.63, 0], [-0.06, 0, 3.43]]}, {"site": "N", "mean": -3.8, "tensor": [[-4.59, 0, -0.69], [0, -3.76, 0], [-0.85, 0, -3.06]]}, {"site": "Se", "mean": -2.54, "tensor": [[-1.72, 0, 0.22], [0, -2.57, 0], [0.18, 0, -3.33]]}, {"site": "S", "mean": -2.72, "tensor": [[-3.12, 0, 0.09], [0, -2.98, 0], [0.22, 0, -2.07]]}], "infrared_active_frequencies_cm-1": [64, 80, 89, 123, 150, 158, 173, 190, 207, 323, 442, 503], "permittivity_that_each_adds": [0.63, 0.33, 1.85, 1.27, 0.22, 2.67, 1.47, 0.6, 1.14, 1.49, 0.97, 0.53], "other_optical_frequencies_cm-1": [65, 98, 107, 110, 134, 155, 169, 203, 228, 373, 380, 574], "highest_polar_longitudinal_frequency_cm-1": 593}, "structure": {"cell": {"a": 16.32, "b": 3.981, "c": 7.973, "beta": 120.31}, "sites": [["La", "4i", 0.2273, 0, 0.2868], ["La", "4i", 0.4779, 0, 0.6978], ["N", "4i", 0.3281, 0, 0.6271], ["Se", "2a", 0, 0, 0], ["S", "4i", 0.1182, 0, 0.6852]], "relaxed_in": "r²SCAN+rVV10", "starting_structure": "a calculated one from the Alexandria database"}, "ground_state": {"method": "r²SCAN+rVV10", "program": "dft", "energy_above_hull_meV_per_atom": 95, "magnetic_order": "none"}, "notes_on_the_results": {"notes": ["The least direct gap is only 1.20 eV in r²SCAN+rVV10, whose gaps are usually too narrow, so the electronic permittivity and the figures that grow with it may be too large. In our tests r²SCAN's ε∞ was 7% above measurement in GaAs, but 29% in Cu₂O, whose band edge has d states.", "Of the 13.2 that the ions add to the mean permittivity, 2.67 comes from the vibration at 158 cm⁻¹ (kinetic energy 47% S, 27% La and 26% Se), 1.85 from that at 89 cm⁻¹ (51% La and 45% S) and 1.49 from that at 323 cm⁻¹ (95% N). The lowest vibration that adds 0.1 or more is at 64 cm⁻¹ (43% La, 30% S and 24% Se), and adds 0.63. The polar vibrations' mean frequency, weighted by what each adds and taken over inverse squares, is 132 cm⁻¹.", "The lowest optical vibration's kinetic energy is 43% La, 30% S and 24% Se, and the highest one's 96% N.", "The structure's symmetry forbids piezoelectricity."]}, "run_times": {"this_property": ["r²SCAN+rVV10 finite-difference Γ-point phonons with their ground state (9 atoms, 108 k-points): 1.7 min on 16 vCPUs (Intel Xeon).", "r²SCAN DFPT permittivity and Born charges with their ground state (9 atoms, 108 k-points, further k-points of its own for the field's response): 70 s on 16 vCPUs (Intel Xeon).", "Together these used 45 vCPU-minutes."]}}